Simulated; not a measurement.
{"title": "Diffusion of Mn through IrSi, as an interstitial", "series": ["Guests in IrSi, between the sites", "Mn in silicides, between the sites"], "method": "Plane-wave PAW DFT in our DFT code, in a neutral periodic cell of the ideal crystal, of fixed size, at 0 K, with no zero-point energy or spin–orbit coupling. The learned potential PET-OMat-S 1.0 proposed starting structures, and gives none of the values. r²SCAN relaxed them with quicker settings: a 2×2×2 k-mesh, a smearing of 0.2 eV, coarser grids, larger cores for a host's late metals, and plane waves that fade out around 390 eV. r²SCAN's energies are single points at those structures, on a 6×6×5 mesh (interpolated from a coarser one) with that cutoff at 570 eV and a search for lower electronic and magnetic states, and are extrapolated from a smearing of 0.1 eV to none. PBEsol, RPBE and optB86b-vdW gave single points on the coarse mesh, with spin only where r²SCAN has moments and with those structures stretched to each one's own lattice, and take r²SCAN's correction for the mesh.", "search": "The potential found 15 forms and tried 53 paths between them. r²SCAN then made 19 relaxations, screened the saddles that could matter by single points, and made 11 climbing-image elastic bands, from bent starts. No saddle's vibrations were calculated. The search lets the guest push out a host atom that stays near, but adds no other defect to the ideal crystal. This is diffusion through the perfect lattice, while in a real film grain boundaries are often much faster.", "definitions": "The migration barrier is the highest saddle of the lowest path found on which the guest can travel without end, over the defect's lowest form. The highest saddle over the guest's own element is the solution energy plus the barrier. The guest comes from face-centred cubic Mn (not the measured α phase), begun antiferromagnetic, whose atoms' moments, in μB, are 3.7 in r²SCAN, 0.8 in PBEsol, 2.1 in RPBE and 1.3 in optB86b-vdW. A relaxation volume is by how much the defect would swell the crystal at a fixed shape (which the bulk modulus also assumes), and directions are on the conventional cell's three axes.", "known_errors": "Interstitials' barriers in compounds haven't been checked against measurements. In tests, a final mesh 1.6 times as dense moved 9 barriers by 0.01 eV on average (0.4% of their size, and 0.03 eV at most), and 21 vacancies' formation energies by 0.03 eV on average (1.4% of their size, and 0.13 eV at most). Cells of twice the size moved 14 barriers by 0.09 eV on average (3.0% of their size, and 0.39 eV at most), and 12 vacancies' formation energies by 0.07 eV on average (2.3% of their size, and 0.29 eV at most). VASP in our DFT code's place moved 7 barriers by 0.01 eV on average (0.3% of their size, and 0.02 eV at most), and 4 vacancies' formation energies by 0.01 eV on average (0.3% of their size, and 0.02 eV at most). The search can miss a lower path or form. Of 53 routes that a test searched again, twice as hard and with other potentials, 4 ended with a saddle or a resting form over 0.1 eV lower, and 2 with one that much higher, by up to 23% of the barrier. ", "host": {"name": "IrSi", "structure": "MnP type", "space_group": "Pnma (62)", "r²SCAN lattice constants, Å": [5.54, 3.259, 6.265], "r²SCAN bulk modulus, GPa": 242, "supercell": "96 sites, at least 11.61 Å from their images", "formation energy, eV per atom": {"r²SCAN": -0.73, "PBEsol": -0.73, "RPBE": -0.66, "optB86b-vdW": -0.65}, "r²SCAN mean Bader charges, e": {"Ir": -1.32, "Si": 1.32}, "r²SCAN chemical potentials, in eV from the pure elements'": {"Ir-rich": {"Ir": 0.0, "Si": -1.46}, "Si-rich": {"Ir": -1.46, "Si": 0.0}}}, "values": {"migration barrier, eV": {"r²SCAN": 1.35, "PBEsol": 1.85, "RPBE": 1.62, "optB86b-vdW": 1.87}, "solution energy, eV": {"r²SCAN": 1.55, "PBEsol": 1.64, "RPBE": 1.38, "optB86b-vdW": 1.36}, "highest saddle over the guest's own element, eV": {"r²SCAN": 2.9, "PBEsol": 3.49, "RPBE": 3.0, "optB86b-vdW": 3.23}, "directions": "That barrier is for travel along [0 1 0] or any equivalent.", "migration barrier within the (1 0 0) plane or any equivalent, eV": {"r²SCAN": 1.4, "PBEsol": 1.89, "RPBE": 1.62, "optB86b-vdW": 1.87}, "migration barrier in all three dimensions, eV": {"r²SCAN": 1.75, "PBEsol": 2.05, "RPBE": 1.81, "optB86b-vdW": 1.98}, "agreement": "r²SCAN, PBEsol, RPBE and optB86b-vdW put the migration barrier from 1.35 to 1.87 eV, a spread of 39% of r²SCAN's value."}, "rates": {"about": "Each is log₁₀ of a rate in s⁻¹, as ν exp(−E/kT) with that functional's energy. ν is 4.6 THz, the frequency in a sine-shaped well of the limiting hop's r²SCAN height, length and mass. That leaves out the entropy and the number of equivalent hops, which can add two or more decades, and an error of 0.1 eV is 0.75 decades at 400 °C.", "one interstitial's passages over the highest saddle": {"100 °C": {"r²SCAN": -5.6, "PBEsol": -12.4, "RPBE": -9.2, "optB86b-vdW": -12.5}, "400 °C": {"r²SCAN": 2.6, "PBEsol": -1.2, "RPBE": 0.6, "optB86b-vdW": -1.3}, "800 °C": {"r²SCAN": 6.3, "PBEsol": 4.0, "RPBE": 5.1, "optB86b-vdW": 3.9}}}, "the lowest form, in r²SCAN": {"form": "The guest lies off the sites, 1.94 Å from the nearest.", "guest's nearest atoms' distances, Å": {"Si": [2.26, 2.26, 2.31, 2.37], "Ir": [2.5, 2.5, 2.53, 2.53, 2.57, 2.64]}, "guest's Bader charge, e": 0.5, "guest's Bader volume, Å³": 8.7, "guest's moment, μB": 2.57, "relaxation volume, Å³": 14.7, "guest's moment in the other methods, μB": {"PBEsol": 1.39, "RPBE": 1.93, "optB86b-vdW": 1.55}, "atoms around the guest (x y z from it, Å)": "Si 0.16 1.91 -1.21; Si 0.16 -1.91 -1.21; Si -0.73 0.00 2.19; Si 2.37 0.00 -0.08; Ir 1.17 1.86 1.19; Ir 1.17 -1.86 1.19; Ir -1.59 -1.85 0.68; Ir -1.60 1.85 0.68; Ir -1.66 0.00 -1.96; Ir 1.08 0.00 -2.41; Si -3.34 0.00 -0.21"}, "the highest saddle, in r²SCAN": {"on a hop in which": "an atom of Si moves 1.99 Å and the guest moves 1.86 Å", "guest's nearest atoms' distances, Å": {"Si": [2.33, 2.46, 2.83, 2.87], "Ir": [2.44, 2.46, 2.63, 2.65]}, "guest's Bader charge, e": 0.84, "guest's Bader volume, Å³": 10.3, "guest's moment, μB": 3.78, "relaxation volume, Å³": 16.7, "atoms around the guest (x y z from it, Å)": "Si -0.29 -0.49 -2.26; Ir 1.01 -0.71 2.11; Ir -1.91 -0.66 1.41; Si 2.13 1.11 0.55; Ir -1.81 1.26 -1.44; Ir 0.98 1.46 -1.98; Si -0.06 2.81 -0.35; Si 1.93 -2.09 0.35; Si -0.76 1.02 2.78; Ir -1.77 -2.21 -1.39; Ir 1.00 -2.37 -1.88; Ir -1.81 2.59 1.30; Ir 0.96 2.77 1.86"}, "path": {"about": "Energies here are r²SCAN's with the quicker settings, over form A, which is the lowest with the final ones. These hops can be repeated without end, and each round advances the guest by 3.26 Å along [0 1 0] on average.", "forms": {"A": {"energy, eV": 0.0, "form": "The guest lies off the sites, 1.94 Å from the nearest."}, "B": {"energy, eV": 1.13, "form": "The guest is on a site of Si, 0.2 Å from its centre. An atom of Si lies off the sites, 2.33 Å from the guest."}}, "hops": [{"from": "A", "to": "B", "in which": "an atom of Si moves 1.99 Å and the guest moves 1.86 Å", "top, eV": 1.32}, {"from": "B", "to": "A", "in which": "an atom of Si moves 1.99 Å and the guest moves 1.86 Å", "top, eV": 1.32}]}, "run_times": ["r²SCAN relaxation of the perfect supercell, in our DFT code (96 atoms): 40 s on 16 vCPUs (AMD EPYC).", "r²SCAN single points at the full cutoff, on the fine mesh with a search for lower electronic states, and on the coarse mesh, in our DFT code, 6 runs (96 to 97 atoms): 25 to 37 s each on one H100.", "single points in PBEsol, RPBE, optB86b-vdW, in our DFT code, 2 runs (96 to 97 atoms): 12 to 107 s each on one H100.", "relaxations of a reference crystal or molecule in each functional, in our DFT code, 8 runs (1 to 8 atoms): 8 to 145 s each on 8 vCPUs (AMD EPYC, Intel Xeon).", "a search for forms and paths with the learned potential PET-OMat-S 1.0, which only proposes structures, 2 runs (97 atoms): 338 to 682 s each on 8 vCPUs (AMD EPYC, Intel Xeon).", "a stretch of the search for the lowest path, which is many r²SCAN relaxations and elastic bands, in our DFT code (97 atoms): 477 s on one H100."]}